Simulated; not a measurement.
{"formula": "Hf3IrZn2", "space_group": "P-3m1", "property": "plasma frequency and Fermi velocity", "method": {"name": "r²SCAN", "program": "The DFT code and BoltzTraP2 26.3.1", "known_error": "In our tests on 28 metals, its plasma frequencies missed the measured ones by 13% in the median and were mostly too high, most of all in the magnets Fe and FeSn, at 1.7 and 2.6 times the measured."}, "notes": ["BoltzTraP2 interpolated the bands from 1588 irreducible k-points. The sums over the Fermi surface are at 300 K, without spin–orbit coupling. The plasma frequency is Drude's, unscreened. All electrons are taken to have one mean free path λ, which isn't calculated. Correlations that make electrons heavier are left out."], "structure": {"cell": {"a": 4.635, "c": 5.666}, "sites": [["Hf", "1a", 0, 0, 0], ["Hf", "2d", "1/3", "2/3", 0.333], ["Ir", "1b", 0, 0, 0.5], ["Zn", "2d", "1/3", "2/3", 0.8357]], "relaxed_in": "r²SCAN", "starting_structure": "a calculated one from the Alexandria database"}, "values": {"plasma_frequency_eV": 3.19, "rms_fermi_velocity_1e5_m_per_s": 3.44, "resistivity_times_mean_free_path_1e-16_ohm_m2": 17.4, "lowest_plasma_frequency_eV": 2.9, "highest_plasma_frequency_eV": 3.32, "resistivity_times_mean_free_path_along_best_axis_1e-16_ohm_m2": 15.8, "resistivity_times_mean_free_path_along_worst_axis_1e-16_ohm_m2": 21.9}, "ground_state": {"method": "r²SCAN", "program": "dft", "energy_above_hull_meV_per_atom": 86, "magnetic_order": "none"}, "notes_on_the_results": {"notes": ["The plasma frequency is 3.32 eV in the ab plane and 2.90 along c, with a root mean square of 3.19. On their own k-mesh, these sums have 0.58 states per eV and atom at the Fermi level.", "The resistivity times λ is 15.8 × 10⁻¹⁶ Ω m² in the ab plane and 21.9 along c, with a harmonic mean of 17.4."]}, "run_times": {"this_property": ["r²SCAN single point with band energies, 2 runs (6 atoms, 525 k-points): 16 s (bands at 94 k-points) and 22 s (bands at 231 k-points) on 4 vCPUs (AMD EPYC).", "r²SCAN single point with band energies, 5 runs (6 atoms, 525 k-points): from 9 s to 14 s (both of those: bands at 320 k-points) on 16 vCPUs (AMD EPYC), summing to 57 s.", "BoltzTraP2, band interpolation and Boltzmann transport, 4 runs (6 atoms): from 3 s (4 bands, 94 irreducible k-points) to 24 s (6 bands, 1,588 irreducible k-points) on 4 vCPUs, summing to 35 s.", "Together these used 20 vCPU-minutes."]}}